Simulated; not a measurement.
{"material": "amorphous Si₇₆Ta₁₉Ti₅ oxide", "family": "silicate, aluminate and oxynitride glasses", "design": {"Al": 0, "Mg": 0, "Sr": 0, "La": 0, "Y": 0, "Sc": 0, "Ta": 19, "Ti": 5, "nitrogen": 0}, "nominal_atomic_percent": {"Si": 24.56, "Ta": 6.14, "Ti": 1.62, "O": 67.69}, "method": "A learned potential (a NEP fitted to r²SCAN) cooled 16 melts of about 400 atoms from 3921 K at 7 K/ps in LAMMPS. Anions were kept from pairing in the melts, and any percentage of N in the name is of the anions. The densities and neighbours are the potential's, at 300 K, over the 16 that stayed amorphous. The mean coordination counts the anions around a cation, which lie within 2.1 Å of Si, 2.6 Å of Ta and 2.55 Å of Ti. The neighbours are counted in the same way. The rest are means over small cells, which the potential quenched faster. r²SCAN in the DFT code relaxed the atoms without spin, in a cell whose volume the potential had set, and HSE06 was run on the result. A gap lies between a cell's highest filled and lowest empty levels at Γ, so tail and defect states count. The formation energy is from the elements' crystals and O₂ and N₂ molecules, with no correction. The quench is many orders of magnitude faster than any real melt's, and the glass has no hydrogen or pores, so a deposited film may be denser or lighter. This composition may crystallise or unmix when it is really melted.", "check_against_measurements": {"summary": "This method's density was compared with 56 measurements on bulk silicate, aluminate and oxynitride glasses, of which 23 were new after the potential's last refit. It was 4% low on average and 11% low at worst, in the only glass with Ta, and a change between two glasses was off by 3.7% (root mean square). Only one glass had Ti, and every one with nitrogen also had Mg, Sr, Sc, Y or La. The number density is the same quantity over the known mean mass, so it has the same errors. No deposited film was compared, and nor was any gap, formation energy or coordination number.", "properties": {"density": {"bar": "met", "least_change_taken_as_resolved": "8%"}, "number density": {"bar": "met", "least_change_taken_as_resolved": "8%"}}}, "density_g_per_cm3": {"mean": 3.133, "standard_error": 0.024}, "atoms_per_nm3": {"mean": 63.741, "standard_error": 0.395}, "mean_coordination": {"mean": 4.223, "standard_error": 0.004}, "formation_energy_ev_per_atom": {"mean": -2.929, "standard_error": 0.005}, "r2scan_gap_ev": {"mean": 4.179, "standard_error": 0.122}, "hse06_gap_ev": {"mean": 5.416, "standard_error": 0.133}, "each_glass_density_g_per_cm3": [3.08, 2.989, 3.018, 3.192, 3.12, 3.077, 3.141, 3.101, 3.254, 3.185, 3.338, 3.178, 3.235, 3.022, 3.068, 3.129], "neighbours": {"Si": {"O": {"number": 4.0, "distance_angstrom": 1.625}}, "Ta": {"O": {"number": 5.079, "distance_angstrom": 1.944}}, "Ti": {"O": {"number": 4.356, "distance_angstrom": 1.87}}}, "small_cells": {"asked": 6, "relaxed": 6, "with_hse06": 6, "whose_relaxation_ended_early": 0, "with_crystalline_order": 0}, "run_times": ["a learned potential's quench at 7 K/ps in LAMMPS, 4 melts to a run, 4 runs (399 to 400 atoms): 2,515 to 4,075 s each on 4 vCPUs (AMD EPYC, Intel Xeon).", "a learned potential's quench of 6 small cells in LAMMPS (80 atoms): 189 s on 4 vCPUs (AMD EPYC).", "r²SCAN relaxation, 6 runs (77 to 81 atoms): 26 to 129 s each on 16 vCPUs (AMD EPYC, Intel Xeon).", "r²SCAN single point, 6 runs (77 to 81 atoms): 8 to 14 s each on 16 vCPUs (Intel Xeon).", "HSE06 single point, 6 runs (77 to 81 atoms): 19 to 45 s each on 16 vCPUs (Intel Xeon)."]}